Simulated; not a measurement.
{"formula": "CuS2O5", "space_group": "C2/c", "property": "electric field gradients and quadrupole couplings", "method": {"name": "r²SCAN+rVV10", "program": "dft", "known_error": "In our tests on 74 crystals, none a known magnet or with a U, 83 quadrupole couplings lay typically 10% from the measured ones, but small ones can be far off, and in four salts with nearly degenerate d orbitals Fe's Mössbauer splittings were mostly 1.6 to 3 times too large."}, "notes": ["The gradients are for atoms at rest. Vzz is the tensor's principal value of largest size. A coupling is the size of eQVzz/h, for the isotope's tabulated quadrupole moment Q (Stone, IAEA, INDC(NDS)-0833, 2021). A site's number counts its element's sites in the structure's order.", "The gradients are those of the magnetic state, whose order, uneven filling of the orbitals or slight distortion can give a site a gradient or an asymmetry that the structure's symmetry forbids. Where it makes a site's atoms differ, the largest is given. An NQR line leaves out the hyperfine field of that order, which would split it.", "The remaining notes are on the crystal's structure and ground state.", "r²SCAN binds monovalent Cu in oxides too weakly against divalent Cu and the metal, by about 0.1 eV for each Cu atom in our test against measurement. So it makes Cu₂O unstable against CuO and Cu, though the real one is stable.", "Without a U, the gap in r²SCAN+rVV10 of a compound with moments on an open d shell can be several times too narrow.", "r²SCAN+rVV10 can choose the wrong magnetic order, or give one to a crystal that really has none."], "values": {"sites": {"Cu": {"Vzz_1e21_V_per_m2": -9.36, "asymmetry": 0.01, "Vzz_axis": "at 85° to its shortest bond (to O)", "isotope": "63Cu", "quadrupole_coupling_size_MHz": 49.8, "highest_NQR_line_MHz": 24.9}, "S": {"Vzz_1e21_V_per_m2": -22.0, "asymmetry": 0.44, "isotope": "33S", "quadrupole_coupling_size_MHz": 37.0, "highest_NQR_line_MHz": 19.1}, "O1": {"Vzz_1e21_V_per_m2": 15.6, "asymmetry": 0.79, "isotope": "17O", "quadrupole_coupling_size_MHz": 9.65, "highest_NQR_line_MHz": 2.64}, "O2": {"Vzz_1e21_V_per_m2": 12.7, "asymmetry": 0.33, "isotope": "17O", "quadrupole_coupling_size_MHz": 7.87, "highest_NQR_line_MHz": 2.31}, "O3": {"Vzz_1e21_V_per_m2": 12.8, "asymmetry": 0.33, "isotope": "17O", "quadrupole_coupling_size_MHz": 7.95, "highest_NQR_line_MHz": 2.33}}}, "structure": {"cell": {"a": 12.43, "b": 4.637, "c": 8.043, "beta": 111.8}, "sites": [["Cu", "4a", 0, 0, 0], ["S", "8f", 0.1296, 0.4165, 0.3261], ["O", "4e", 0, 0.5991, 0.25], ["O", "8f", 0.1211, 0.2383, 0.4763], ["O", "8f", 0.1217, 0.2245, 0.1729]], "relaxed_in": "r²SCAN+rVV10", "starting_structure": "a calculated one from the Open Quantum Materials Database"}, "ground_state": {"method": "r²SCAN+rVV10", "program": "dft", "energy_above_hull_meV_per_atom": 101, "magnetic_order": "antiferromagnetic"}, "notes_on_the_results": {"notes": ["Among the atoms of Cu, Vzz lies along 2 different directions.", "By Löwdin's projections, Cu's d orbitals hold 9.34 electrons, and dxy + dx²−y² − (dxz + dyz)/2 − dz² is −0.55, with z along the axis of Vzz. These counts move charge from anions to cations, so they compare only between sites with like neighbours, and to about 0.03 electron. A positive imbalance makes Vzz more positive, but uneven p orbitals, which aren't counted, often outweigh it."]}, "run_times": {"this_property": ["r²SCAN+rVV10 single point with electric field gradients (32 atoms, 96 k-points, spin-polarised): 32 s on 16 vCPUs (AMD EPYC).", "r²SCAN+rVV10 single point (32 atoms, 96 k-points, spin-polarised): 46 s on 16 vCPUs (AMD EPYC).", "Together these used 21 vCPU-minutes."]}}